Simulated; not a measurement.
{"formula": "Na2Pd(SeO3)2", "space_group": "C2/m", "property": "spin–orbit splittings at the band edges", "method": {"name": "r²SCAN with spin–orbit coupling", "program": "dft", "known_error": "In our tests on 11 semiconductors with no atom heavier than tellurium, r²SCAN's split-off energies were typically 5% under the measured ones (in Carrier and Wei, arXiv:cond-mat/0403409), while its gaps are usually too narrow, and its spin splittings have had only one test against measurement (Sakano et al., arXiv:1205.3005)."}, "notes": ["The bands, and so the gap, were made self-consistent with spin–orbit coupling, with no atom moved.", "The crystal has an inversion, which with time reversal keeps every level twofold, so no band's spins are split.", "Coordinates of k are in the reciprocal axes of the conventional cell.", "The remaining notes are on the crystal's structure and ground state.", "In our tests on compounds of Rh, Ir, Pd, Pt or Au with oxygen or a halogen, the gap in r²SCAN was typically 30 to 50% narrower than HSE06's, which may itself be too wide."], "values": {"r²SCAN_gap_without_the_coupling_eV": 1.94, "r²SCAN_gap_with_the_coupling_eV": 1.92, "valence_top_at": "near k = (0.5, 0.5, −0.08)", "conduction_bottom_at": "near k = (0.05, 0.41, 0.47)", "valence_split_off_energy_eV": 0.26, "valence_spin_splitting_meV": 0, "valence_spin_splitting_coefficient_α_eV_Å": 0, "conduction_spin_splitting_meV": 0, "conduction_spin_splitting_coefficient_α_eV_Å": 0}, "structure": {"cell": {"a": 11.26, "b": 5.368, "c": 6.732, "beta": 121.18}, "sites": [["Na", "4i", 0.3539, 0, 0.214], ["Pd", "2a", 0, 0, 0], ["Se", "4i", 0.3003, 0, 0.7011], ["O", "4i", 0.41, 0, 0.6076], ["O", "8j", 0.1539, 0.2544, 0.1049]], "relaxed_in": "r²SCAN", "starting_structure": "a calculated one from the Alexandria database"}, "ground_state": {"method": "r²SCAN", "program": "dft", "energy_above_hull_meV_per_atom": 4, "magnetic_order": "none"}, "notes_on_the_results": {"notes": ["Without the coupling, the valence edge at the zone-boundary point k = (0.5, 0.5, 0) has three levels within 247 meV. With it, the second pair of levels there lies 151 meV lower than the first, and the third 381 meV lower. That fits one threefold level which the crystal field has split, with a split-off energy of 257 meV, though the levels' orbitals weren't examined.", "Without the coupling, the conduction edge isn't a threefold level that lies clear of the other bands, so it gets no split-off energy."]}, "run_times": {"this_property": ["r²SCAN+SOC single point with band energies (11 atoms, 60 k-points, with a search for the band edges over many further k-points): 10 s on 16 vCPUs (AMD EPYC)."]}}